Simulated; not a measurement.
{"step": "Ta((CH3)3CN)(N(CH3)2)3* → Ta(N(CH3)2)3* + (CH3)3CN*", "face": "Al₃Ta(110)", "about": "Part of a network of reactions for the thermal atomic layer deposition of Al3Ta on itself. The slab was cut from the crystal at rev-vdW-DF2's lattice (a = 3.846, c = 8.550 Å), and is 8.1 Å thick, with its lowest 57% of atoms held and Al outermost. In rev-vdW-DF2 it had the lowest surface energy of 23 endings of 9 low-index faces that aren't polar, each in its smallest cell, at chemical potentials midway between those of the film's equilibria with its two neighbouring solids. In rev-vdW-DF2's tests of this slab with Cl, CO and an adatom, a finer k-mesh than the energies' moved an energy of adsorption by up to 0.01 eV (0.7%), a wider cell (where the site was the same) by 0.01 eV (0.6%), and more held layers by 0.04 eV (2.3%), where the percentages are of those energies' mean size.", "method": "Plane-wave PAW DFT in our DFT code. rev-vdW-DF2 made the structures and vibrations, from starts that learned potentials proposed, and r²SCAN+rVV10, optB88-vdW and RPBE are single points on those structures. optB88-vdW is close kin to rev-vdW-DF2, so their agreement shows little, and RPBE has no dispersion, so it binds large fragments too weakly. A star marks what is adsorbed. Each fragment is alone in its cell on a clean face, where a film that grows is crowded and rough. Energies are electronic, with no zero-point energy unless they say so. The slab is Al88Ta24, with its lowest 64 atoms held, in a cell of 1.86 nm² by 27.5 Å, with a dipole correction. Its k-mesh is 2×2 shifted for structures and 3×3 shifted for energies, which are extrapolated from a Gaussian smearing of 0.2 eV. Each energy had a search for lower electronic states. rev-vdW-DF2's also tested for a magnet, and the other methods have spin only where it found one. Wavenumbers are with the slab held still, so by the reduced mass the stretch of a bond to one of its atoms is too low, by up to about half where that atom is much the lighter. Reactants and products are each at their lowest found, and apart, from runs that aren't among those timed here. For a metal complex that any cycle doses, a whole silane, H2, O2, O3 and N2O, that is only among the forms in which it lands from the gas. Free molecules and solids were relaxed in rev-vdW-DF2 too, in cells and meshes of their own, and each method has one cutoff for them and the slab. Atoms count as bonded within 1.22 times the sum of their covalent radii plus 0.1 Å, and hollows of different stacking aren't told apart.", "search": "The learned potential PET-MAD began 18 scans and 40 guesses with the bonds half made, and refined the lowest, which it also tried at 24 other places. Another learned potential climbed from 32 copies of the lowest tops. DFT tried 2 of the lowest paths, and a lower one may exist. Moves between sites and conformers are taken to be faster than the step. One calculator jumped between all these structures, which is the likely cause of any warning on its trajectory's energy.", "known_errors": ["Against 15 barriers of small molecules on Ru, Rh, Ir and NiAl, derived from measurements (three are those of functionals that match molecular beams, one of them RPBE), the mean absolute error was 0.41 eV (46% of the mean size) in rev-vdW-DF2, 0.50 (55%) in r²SCAN+rVV10, 0.35 (39%) in optB88-vdW and 0.16 (18%) in RPBE. On average rev-vdW-DF2 put the 7 from the gas 0.56 eV (77%) too low, the 5 splittings on the surface 0.29 eV (31%) too low and the 3 recombinations 0.28 eV (22%) too high. In rev-vdW-DF2, 29 differences between them of over 0.2 eV (0.87 on average) were 58% off, and 86% had the right sign. So rev-vdW-DF2 missed our pass mark (0.2 eV and 25%, with differences under 50% off and 85% right in sign). RPBE met it. Trends between faces are barely tested. No measured case had a halogen, a precursor or a large ligand, or was on Mo or a silicide.", "In all 26 whole reactions that were checked against tabulated enthalpies (of metal halides, carbonyls and RuO₄), all four methods put the way from the gaseous precursor to the film too far uphill, by a mean 1.6 to 1.9 eV a molecule (47% to 57% of the mean size). Their spread doesn't show this error, and how it's shared among the steps is unknown.", "A random 162 steps were searched again on PET-MAD alone, about three times as hard and from another seed. In rev-vdW-DF2 its top was over 0.1 eV lower (about 14% of a typical barrier) in 24, and that much higher in 11. Only 10 of the lower ones were converged saddles that lead to the products, and those were at most 0.5 eV lower.", "As a test of the program alone, VASP made r²SCAN+rVV10 single points on the same structures for 1099 steps of smaller fragments without spin. Its barriers differed from our DFT code's by a mean 0.004 eV (0.6% of their mean size), and by at most 0.03."], "outcome": "The top is a saddle that was converged on DFT's forces, with a negative curvature along its mode. DFT relaxations from its two sides gave the structures before and after it. Those could stop at 0.05 eV/Å, so either may be a shelf and no true minimum.", "top_above_the_reactants_eV": {"rev-vdW-DF2": 1.5, "r²SCAN+rVV10": 1.65, "optB88-vdW": 1.51, "RPBE": 1.59, "range": "0.15 eV, 10% of their mean size (0.15 eV without RPBE)"}, "top_above_the_free_molecule_eV": {"rev-vdW-DF2": -1.07, "r²SCAN+rVV10": -1.15, "optB88-vdW": -1.18, "RPBE": 1.91, "range": "3.09 eV, 233% of their mean size (0.11 eV without RPBE)", "signs": "differ, but only by RPBE's"}, "reaction_energy_eV": {"rev-vdW-DF2": -0.16, "r²SCAN+rVV10": -0.13, "optB88-vdW": -0.12, "RPBE": -0.31, "range": "0.19 eV, 106% of their mean size (0.04 eV without RPBE)", "signs": "agree"}, "rates": {"about": "By transition-state theory, at kT/h over the highest in free energy of the top and the two sides, with no tunnelling, diffusion or count of equivalent paths. Where two fragments meet, a constant is per site, and is to be multiplied by both coverages. The adsorbate's atoms vibrate harmonically on a rigid slab, with imaginary modes and those under 50 cm⁻¹ raised to that, which understates the entropy of what is loosely bound.", "°C": [200, 300, 400], "forward": {"rev-vdW-DF2_zero_point_change_to_the_top_eV": -0.05, "rev-vdW-DF2_prefactor_over_the_top_at_300_°C_per_s": "3.6e+12", "log10_rate_constant_per_s": {"rev-vdW-DF2": [-2.9, -0.2, 1.7], "r²SCAN+rVV10": [-4.5, -1.5, 0.6], "optB88-vdW": [-3.0, -0.3, 1.7], "RPBE": [-3.8, -0.9, 1.1], "range": [1.6, 1.3, 1.1], "range_without_RPBE": [1.6, 1.3, 1.1]}}, "backward": {"rev-vdW-DF2_zero_point_change_to_the_top_eV": 0.03, "rev-vdW-DF2_prefactor_over_the_top_at_300_°C_per_s": "4.2e+11", "log10_rate_constant_per_s": {"rev-vdW-DF2": [-6.4, -3.2, -1.1], "r²SCAN+rVV10": [-7.7, -4.3, -2.0], "optB88-vdW": [-6.1, -3.0, -0.8], "RPBE": [-8.9, -5.3, -2.8], "range": [2.8, 2.3, 2.0], "range_without_RPBE": [1.6, 1.3, 1.2]}}, "from_the_gas": {"about": "Of an ideal gas that is trapped at every collision, and then either leaves or takes this step, on 15 sites a nm².", "collisions_per_site_and_s_at_10_Pa": [4100.0, 3700.0, 3500.0], "log10_chance_per_collision": {"rev-vdW-DF2": [-0.1, -1.5, -2.7], "r²SCAN+rVV10": [0.0, -0.8, -2.1], "optB88-vdW": [0.0, -0.6, -1.9], "RPBE": [-31.4, -27.7, -25.1], "range": [31.4, 27.1, 23.2], "range_without_RPBE": [0.1, 0.9, 0.8]}}}, "in_rev-vdW-DF2": {"apart": {"Ta((CH3)3CN)(N(CH3)2)3*": "Ta to 4 Al and 1 Ta; N to 1 Al (×3)", "Ta(N(CH3)2)3*": "Ta to 4 Al and 1 Ta; N to 1 Al (×2)", "(CH3)3CN*": "N to 2 Al and 1 Ta"}, "along_the_path": {"before": {"eV_against_the_top_on_the_structures_mesh": -1.42, "parting_Ta1–N15_Å": 1.93, "bonded": "Ta to 4 Al and 1 Ta; N to 1 Al (×3)"}, "top": {"eV_against_the_top_on_the_structures_mesh": 0.0, "parting_Ta1–N15_Å": 2.83, "bonded": "Ta to 4 Al and 1 Ta; N to 2 Al; N to 1 Al (×2)"}, "after": {"eV_against_the_top_on_the_structures_mesh": -1.19, "parting_Ta1–N15_Å": 4.65, "bonded": "Ta to 4 Al and 1 Ta; N to 2 Al and 1 Ta; N to 1 Al (×2)"}}, "at_the_top": {"bonds_to_the_slab_Å": {"Ta1–Ta(s)": [2.81], "Ta1–Al(s)": [2.91, 2.92, 3.01, 3.1], "N15–Al(s)": [1.9, 2.06], "N29–Al(s)": [1.98], "N38–Al(s)": [2.0]}, "own_bonds_Å": {"C2–C6": 1.53, "C6–C7": 1.54, "C6–C11": 1.54, "C6–N15": 1.51, "Ta1–N20": 2.04, "C16–N20": 1.46, "N20–C21": 1.45, "Ta1–N29": 2.38, "C25–N29": 1.48, "N29–C30": 1.48, "Ta1–N38": 2.24, "C34–N38": 1.47, "N38–C39": 1.48}, "bader_charge_e": -2.22, "bader_charges_e": {"Ta1": 1.36, "C2": 0.01, "C6": 0.34, "C7": 0.0, "C11": 0.01, "N15": -1.72, "C16": 0.31, "N20": -1.09, "C21": 0.34, "C25": 0.29, "N29": -1.33, "C30": 0.29, "C34": 0.27, "N38": -1.34, "C39": 0.3}, "work_function_eV": {"clean": 4.01, "with_it": 3.34}, "d_band_centre_of_the_bonded_atoms_when_clean_eV": 0.47, "largest_move_of_a_slab_atom_Å": 0.25, "wavenumbers_cm-1": "74i 56 68 74 91 98 107 113 123 135 137 146 159 194 197 200 210 224 231 235 243 256 269 275 276 280 282 291 308 327 335 346 361 371 390 390 429 439 452 474 482 500 513 521 752 876 882 886 895 904 910 925 1004 1007 1009 1013 1024 1049 1064 1065 1083 1091 1103 1118 1121 1122 1140 1185 1189 1199 1202 1205 1332 1341 1368 1369 1372 1378 1395 1398 1400 1407 1408 1411 1413 1414 1419 1423 1428 1432 1434 1440 1442 1443 1444 1452 1454 1463 1469 2810 2831 2839 2860 2872 2879 2893 2895 2899 2904 2914 2922 2923 2939 2944 2946 2971 2986 2998 3003 3016 3020 3029 3031 3035 3037 3066", "structure_Å": "Ta1 0.00 0.00 1.62; C2 0.37 -2.46 4.01; H3 1.06 -1.60 4.06; H4 -0.64 -2.10 3.84; H5 0.39 -2.96 5.00; C6 0.79 -3.43 2.90; C7 2.18 -3.98 3.26; H8 2.49 -4.77 2.55; H9 2.96 -3.21 3.27; H10 2.15 -4.45 4.26; C11 -0.18 -4.63 2.90; H12 -0.19 -5.11 3.89; H13 -1.21 -4.33 2.65; H14 0.13 -5.38 2.16; N15 0.82 -2.71 1.58; C16 -0.62 0.88 4.37; H17 -0.86 -0.19 4.35; H18 0.27 1.02 5.01; H19 -1.46 1.40 4.89; N20 -0.40 1.42 3.03; C21 -0.43 2.87 3.14; H22 -0.02 3.37 2.25; H23 0.15 3.22 4.02; H24 -1.47 3.24 3.27; C25 -2.75 -1.82 2.66; H26 -3.82 -1.97 2.43; H27 -2.20 -2.68 2.25; H28 -2.64 -1.82 3.76; N29 -2.26 -0.55 2.08; C30 -3.11 0.51 2.67; H31 -4.18 0.31 2.45; H32 -3.02 0.54 3.77; H33 -2.84 1.50 2.27; C34 3.05 -0.63 2.52; H35 4.12 -0.34 2.38; H36 2.84 -1.56 1.99; H37 2.93 -0.81 3.60; N38 2.16 0.44 2.06; C39 2.50 1.64 2.86; H40 3.59 1.81 2.81; H41 2.00 2.53 2.47; H42 2.23 1.50 3.92; Ta(s) -0.16 0.14 -1.18; Al(s) 0.12 2.65 0.01; Al(s) -0.42 -2.49 0.14; Al(s) 2.30 0.98 0.14; Al(s) -2.52 -0.67 0.12; Al(s) 1.78 -3.87 0.18"}}, "notes": ["Whatever has over nine atoms other than H is in a wider cell than the rest. Each energy is taken against its own cell's clean slab.", "In RPBE the reactant lies above the free molecule at this structure, so that method's rates here mean little."], "run_times": ["a search for a fragment's poses with the learned potential PET-MAD (154 atoms): 2,231 s on 16 vCPUs (AMD EPYC).", "a search for a step's saddles with the learned potential PET-MAD (154 atoms): 1,194 s on 16 vCPUs (AMD EPYC).", "rev-vdW-DF2 search for a saddle and its ends in our DFT code, with the learned potential PET-MAD choosing the steps, 2 runs (154 atoms): 1,232 to 1,299 s each on 16 vCPUs (AMD EPYC).", "rev-vdW-DF2 relaxation of a slab in our DFT code (112 atoms): 74 s on 16 vCPUs (AMD EPYC).", "rev-vdW-DF2 single point on a slab in our DFT code, with a search for lower electronic states, 2 runs (112 atoms): 42 to 577 s each on 16 vCPUs (AMD EPYC).", "r²SCAN+rVV10 single point on a slab in our DFT code, with a search for lower electronic states, 2 runs (112 to 154 atoms): 254 to 257 s each on 16 vCPUs (AMD EPYC).", "optB88-vdW single point on a slab in our DFT code, with a search for lower electronic states, 2 runs (112 to 154 atoms): 103 to 141 s each on 16 vCPUs (AMD EPYC).", "RPBE single point on a slab in our DFT code, with a search for lower electronic states, 2 runs (112 to 154 atoms): 89 to 94 s each on 16 vCPUs (AMD EPYC, Intel Xeon).", "searches for saddles and their ends with a learned potential, and not DFT (154 atoms): 11 s on one shared H100.", "a run of our DFT code that needed more memory (154 atoms): 222 s on 16 vCPUs (AMD EPYC).", "rev-vdW-DF2 single point on a slab in our DFT code, with a search for lower electronic states (154 atoms): 754 s on 32 vCPUs (Intel Xeon).", "rev-vdW-DF2 force constants of an adsorbate by finite differences in our DFT code, 7 runs (154 atoms): 1,021 to 3,278 s each on 16 vCPUs (AMD EPYC, Intel Xeon)."]}